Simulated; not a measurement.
{"formula": "Hg2ZnSe3", "space_group": "Cc", "property": "phonon spectrum", "method": {"name": "harmonic phonons by finite displacements in r²SCAN+rVV10", "program": "The DFT code for the forces and phonopy 4.13 for the interpolation, with our own scripts for the force constants and sums", "known_error": "In our tests on crystals that r²SCAN makes metals without moments, the entropy at 298 K was typically 2% from the measured one and at worst 13% too low (13 crystals), the highest optical frequency at Γ, without any longitudinal shift, typically 4% and at worst 14% (14), and the zone's boundary wasn't tested."}, "notes": ["The force constants are from frozen waves at 6 distinct wavevectors, on a superlattice that is at least 14 Å across. The softest waves were calculated again with more k-points.", "The electrons are smeared by 0.15 eV, which weakens any anomaly that comes from the Fermi surface.", "The sums over the modes are given whether or not the crystal survives to each temperature, and leave out anharmonicity, thermal expansion and the electrons' part.", "The k-points can move a metal's low modes far: in our tests a denser mesh raised one by half in one metal, and made a large imaginary one real in another.", "An instability that the Fermi surface causes between the calculated wavevectors could be missed, as could a weak one to a uniform strain.", "The Debye temperature is that of a Debye spectrum with the same mean frequency, and can lie far from the usual one, which rests on the sound waves.", "Wavevectors q are in the reciprocal axes of the conventional cell. After ≡ comes the shortest equivalent one.", "The values leave out spin–orbit coupling."], "caution": "Some of these results are doubtful; see the notes after them.", "values": {"has_imaginary_modes": false, "highest_frequency_cm-1": 217, "optical_frequencies_at_gamma_cm-1": [19, 21, 22, 25, 33, 33, 39, 44, 49, 59, 100, 105, 112, 119, 134, 144, 152, 153, 159, 161, 164, 165, 170, 171, 179, 179, 190, 199, 202, 207, 208, 212, 213], "frequencies_at_zone_boundary_cm-1": {"q = (1/2, 1/2, 1/2)": [16, 19, 19, 20, 24, 26, 32, 35, 38, 43, 50, 51, 88, 93, 106, 112, 125, 131, 148, 153, 156, 159, 161, 165, 170, 171, 172, 177, 183, 188, 200, 202, 208, 209, 215, 217], "q = (1, 0, 0) ≡ (0, 1, 0)": [17, 19, 19, 21, 24, 25, 28, 29, 39, 44, 50, 62, 72, 89, 112, 114, 118, 136, 147, 148, 155, 160, 165, 166, 168, 170, 173, 179, 183, 185, 200, 203, 210, 211, 212, 216], "q = (0, 0, 1/2)": [20, 20, 21, 21, 23, 23, 36, 36, 43, 43, 50, 50, 85, 85, 109, 109, 122, 122, 152, 152, 159, 159, 164, 164, 168, 168, 176, 176, 182, 182, 207, 207, 209, 209, 214, 214], "q = (1/2, 1/2, 0)": [20, 22, 22, 24, 25, 29, 33, 37, 40, 45, 53, 61, 71, 94, 108, 112, 119, 130, 144, 153, 158, 161, 165, 166, 167, 170, 177, 179, 180, 185, 201, 208, 210, 211, 212, 215], "q = (1, 0, 1/2) ≡ (0, 1, 1/2)": [21, 21, 22, 22, 27, 27, 36, 36, 43, 43, 55, 55, 93, 93, 110, 110, 120, 120, 153, 153, 160, 160, 164, 164, 167, 167, 175, 175, 187, 187, 206, 206, 210, 210, 212, 212]}, "dispersion_cm-1": {"(ζ, 0, 0)": {"ζ = 0": [0, 0, 0, 19, 21, 22, 25, 33, 33, 39, 44, 49, 59, 100, 105, 112, 119, 134, 144, 152, 153, 159, 161, 164, 165, 170, 171, 179, 179, 190, 199, 202, 207, 208, 212, 213], "ζ = 1/2*": [18, 20, 21, 23, 27, 28, 34, 36, 41, 45, 53, 60, 70, 99, 105, 110, 120, 131, 145, 150, 158, 162, 166, 166, 168, 169, 176, 178, 180, 186, 202, 209, 211, 211, 212, 215], "ζ = 1": [17, 19, 19, 21, 24, 25, 28, 29, 39, 44, 50, 62, 72, 89, 112, 114, 118, 136, 147, 148, 155, 160, 165, 166, 168, 170, 173, 179, 183, 185, 200, 203, 210, 211, 212, 216]}, "(0, ζ, 0)": {"ζ = 0": [0, 0, 0, 19, 21, 22, 25, 33, 33, 39, 44, 49, 59, 100, 105, 112, 119, 134, 144, 152, 153, 159, 161, 164, 165, 170, 171, 179, 179, 190, 199, 202, 207, 208, 212, 213], "ζ = 1/2*": [6, 14, 20, 22, 23, 25, 29, 33, 36, 43, 45, 52, 61, 98, 110, 113, 118, 134, 146, 150, 159, 160, 163, 165, 165, 167, 174, 177, 182, 190, 199, 203, 208, 208, 212, 215], "ζ = 1": [17, 19, 19, 21, 24, 25, 28, 29, 39, 44, 50, 62, 72, 89, 112, 114, 118, 136, 147, 148, 155, 160, 165, 166, 168, 170, 173, 179, 183, 185, 200, 203, 210, 211, 212, 216]}, "(0, 0, ζ)": {"ζ = 0": [0, 0, 0, 19, 21, 22, 25, 33, 33, 39, 44, 49, 59, 100, 105, 112, 119, 134, 144, 152, 153, 159, 161, 164, 165, 170, 171, 179, 179, 190, 199, 202, 207, 208, 212, 213], "ζ = 1/4*": [13, 14, 19, 20, 23, 24, 31, 32, 42, 43, 44, 51, 61, 98, 107, 111, 120, 128, 150, 153, 156, 159, 160, 164, 166, 170, 171, 179, 180, 186, 204, 205, 208, 210, 212, 213], "ζ = 1/2": [20, 20, 21, 21, 23, 23, 36, 36, 43, 43, 50, 50, 85, 85, 109, 109, 122, 122, 152, 152, 159, 159, 164, 164, 168, 168, 176, 176, 182, 182, 207, 207, 209, 209, 214, 214]}}, "density_of_states": {"bin_width_cm-1": 20, "percent_of_modes": [6, 18, 9, 2, 3, 7, 4, 10, 18, 6, 16]}, "mean_frequency_cm-1": 119, "mean_frequency_by_element_cm-1": {"Hg": 58, "Zn": 142, "Se": 151}, "debye_temperature_of_the_mean_frequency_K": 228, "widest_gap_cm-1": 8, "branch_groups": [{"branches": 18, "range_cm-1": [0, 136], "kinetic_energy_percent": {"Hg": 59, "Se": 24, "Zn": 17}}, {"branches": 12, "range_cm-1": [144, 192], "kinetic_energy_percent": {"Se": 85, "Hg": 11}}, {"branches": 6, "range_cm-1": [198, 217], "kinetic_energy_percent": {"Se": 58, "Zn": 41}}], "zero_point_energy_meV_per_atom": 22.1, "vibrational_free_energy_meV_per_atom": {"50 K": 19, "100 K": 11, "200 K": -21, "298 K": -63, "600 K": -238, "1000 K": -529}, "vibrational_entropy_J_per_K_mol_atoms": {"50 K": 11.5, "100 K": 22.1, "200 K": 36.9, "298 K": 46.3, "600 K": 63.4, "1000 K": 76.1}, "isochoric_heat_capacity_J_per_K_mol_atoms": {"50 K": 11.7, "100 K": 18.9, "200 K": 23.1, "298 K": 24.1, "600 K": 24.7, "1000 K": 24.9}, "isochoric_specific_heat_at_298_K_J_per_g_K": 0.205, "mean_on_site_force_constant_N_per_m": {"Hg": 69, "Zn": 94, "Se": 120}, "rms_displacement_along_one_axis_at_298_K_Å": null, "rms_displacement_along_one_axis_at_0_K_Å": null, "rms_displacement_by_axis_at_298_K_Å": null}, "structure": {"cell": {"a": 7.29, "b": 12.711, "c": 7.276, "beta": 109.05}, "sites": [["Hg", "4a", 0, 0.0847, 0], ["Hg", "4a", 0.0058, 0.2569, 0.5009], ["Zn", "4a", 0.0007, 0.4203, -0.0008], ["Se", "4a", 0.1147, 0.4287, 0.3566], ["Se", "4a", 0.1213, 0.2623, 0.8863], ["Se", "4a", 0.1468, 0.0852, 0.3861]], "relaxed_in": "r²SCAN+rVV10", "starting_structure": "a calculated one from the Alexandria database"}, "ground_state": {"method": "r²SCAN+rVV10", "program": "dft", "energy_above_hull_meV_per_atom": 23, "magnetic_order": "none"}, "notes_on_the_results": {"notes": ["No mode is imaginary at the wavevectors that were calculated. Between them the interpolation dips to 9i cm⁻¹ in a few modes, which is probably its own error.", "The zone's boundary is listed only where a wave doubles the cell. The softest mode there has 84% of its kinetic energy on Hg and 16% on Se. Hg moves furthest.", "The displacements are unsettled and may be far off, and the sums at 50 to 200 K are less sure than the rest, since they rest on the longest waves, which the interpolation makes too soft.", "It's calculated as a metal, without LO–TO splitting, so if the real crystal has a gap, the top of each band of modes may be too low.", "The dispersion's lines are in the reciprocal axes of the conventional cell, and run from Γ up to the wave that doubles the primitive cell. A point with * is interpolated, which is least sure for the lowest branches, and can make a real mode imaginary. Here the interpolation may well make the lowest modes too soft.", "The remaining notes are on the crystal's structure and ground state.", "The ground state's bands, in r²SCAN+rVV10, touch or overlap only slightly, and that functional can close a real gap."]}, "run_times": {"this_property": ["r²SCAN+rVV10 single point, 218 runs: from 19 s (12 atoms, 192 k-points) to 3.3 min (24 atoms, 252 k-points) on 16 vCPUs (AMD EPYC), summing to 5.3 h.", "phonopy, phonon spectrum and thermal properties from given force constants (12 atoms): 3 s on 4 vCPUs (Intel Xeon).", "phonopy, phonon density of states from given force constants (12 atoms): 2 s on 4 vCPUs (Intel Xeon).", "phonopy, phonon dispersion from given force constants (12 atoms): 1 s on 4 vCPUs (Intel Xeon).", "Together these used 85 vCPU-hours."]}}